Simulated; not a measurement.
{"formula": "Mn11Pd21", "space_group": "P4/mmm", "property": "Bader charges", "method": {"name": "r²SCAN, with Bader's analysis of the density", "program": "our DFT code", "known_error": "In our tests on over 100 crystals, our DFT code's and VASP's mean charges of an element differed by 0.01 e in the median, and by about 0.3 e at most, in perchlorates, where our DFT code's match a calculation with all the electrons."}, "notes": ["Sites are numbered by element in the order of the structure's list, and are given only where an element's atoms differ by 0.05 e or more.", "A Bader charge is not an oxidation state: in a salt it's usually smaller, and in an alloy it also counts how the atoms share the space.", "Our own script averages the atoms' charges, and gives any maximum of the density on a bond between two like atoms of a non-metal or metalloid to those atoms.", "Electrons between the atoms, as in an electride, count as an atom's unless the density has a maximum there.", "The remaining notes are on the crystal's structure and ground state.", "r²SCAN can give a metal moments that are too large, or that the real one lacks, and can choose the wrong order.", "r²SCAN's large moments on Mn made several metals' volumes over 5% too large in our tests."], "structure": {"cell": {"a": 7.974, "c": 7.47}, "sites": [["Mn", "1a", 0, 0, 0], ["Mn", "2e", 0, 0.5, 0.5], ["Mn", "4j", 0.2572, 0.2572, 0], ["Mn", "4k", 0.2473, 0.2473, 0.5], ["Pd", "1b", 0, 0, 0.5], ["Pd", "1c", 0.5, 0.5, 0], ["Pd", "1d", 0.5, 0.5, 0.5], ["Pd", "2f", 0, 0.5, 0], ["Pd", "8s", 0.249, 0, 0.247], ["Pd", "8t", 0.2469, 0.5, 0.258]], "relaxed_in": "r²SCAN", "starting_structure": "a calculated one from the Materials Project"}, "values": {"mean_charges_e": {"Mn": 0.87, "Pd": -0.46}, "charges_of_unlike_sites_e": {"Mn1": 0.83, "Mn2": 0.8, "Mn3": 0.92, "Mn4": 0.87, "Pd1": -0.32, "Pd2": -0.38, "Pd3": -0.27, "Pd4": -0.31, "Pd5": -0.53, "Pd6": -0.47}, "mean_basin_volumes_Å3": {"Mn": 11.2, "Pd": 16.7}}, "ground_state": {"method": "r²SCAN", "program": "our DFT code", "energy_above_hull_meV_per_atom": 22, "magnetic_order": "ferrimagnetic"}, "run_times": {"this_property": ["Our DFT code, r²SCAN single point with Bader charges (32 atoms, 200 k-points, spin-polarised): 2.5 min on 16 vCPUs (AMD EPYC)."]}}